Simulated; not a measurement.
{"formula": "K2S2O6", "space_group": "P321", "property": "elastic stiffness", "method": {"name": "r²SCAN, from the stresses under strains of about 1% with the atoms relaxed, at 0 K", "program": "dft", "known_error": "In our tests of r²SCAN on semiconductors and insulators without moments, the bulk modulus was typically 6% from the measured one (167 crystals), and the shear modulus 4%, mostly too high (57)."}, "notes": ["The constants are the independent ones, in Voigt's notation, with x along a and y in the plane of a and b.", "The first three moduli are a polycrystal's, as Hill's means of Reuss's and Voigt's bounds, and they give the sound speeds and the Debye temperature. The hydrostatic bulk modulus is a single crystal's, in the limit of zero pressure. The minimum conductivity is Cahill's estimate of what vibrations alone would carry in the same solid fully disordered, at high temperature, and isn't the crystal's.", "An elastically stable crystal can still have unstable vibrations.", "The remaining notes are on the crystal's structure and ground state.", "The gap in r²SCAN is typically 20 to 30% too narrow, by our tests."], "structure": {"cell": {"a": 9.767, "c": 6.305}, "sites": [["K", "3e", 0.2902, 0, 0], ["K", "3f", 0.616, 0, 0.5], ["S", "2c", 0, 0, 0.3261], ["S", "2d", "1/3", "2/3", 0.2378], ["S", "2d", "1/3", "2/3", 0.8942], ["O", "6g", 0.0257, 0.8702, 0.7345], ["O", "6g", 0.1672, 0.6005, 0.8382], ["O", "6g", 0.2073, 0.5088, 0.2984]], "relaxed_in": "r²SCAN", "starting_structure": "a measured one from the Crystallography Open Database"}, "values": {"bulk_modulus_GPa": 15.2, "shear_modulus_GPa": 10.0, "young_modulus_GPa": 24.6, "poisson_ratio": 0.23, "elastically_stable": true, "elastic_constants_GPa": {"C11": 26.1, "C12": 10.5, "C13": 8.8, "C33": 28.0, "C44": 13.2, "C14": 0.6}, "density_g_per_cm3": 2.28, "hydrostatic_bulk_modulus_GPa": 15.2, "bulk_modulus_bounds_GPa": [15.2, 15.2], "shear_modulus_bounds_GPa": [9.7, 10.3], "universal_anisotropy_index": 0.32, "bulk_over_shear_modulus": 1.52, "young_moduli_along_x_y_z_GPa": [20.7, 20.7, 23.8], "linear_compressibilities_along_x_y_z_per_TPa": [22.1, 22.1, 21.8], "longitudinal_sound_speed_km_per_s": 3.54, "transverse_sound_speed_km_per_s": 2.09, "mean_sound_speed_km_per_s": 2.32, "debye_temperature_K": 267, "minimum_lattice_thermal_conductivity_W_per_m_K": 0.64}, "measured": ["Measured: density 2.27 g/cm³ (hexagonal)."], "ground_state": {"method": "r²SCAN", "program": "dft", "energy_above_hull_meV_per_atom": 27, "magnetic_order": "none"}, "run_times": {"this_property": ["r²SCAN relaxation in a fixed cell for the elastic constants, 5 runs (30 atoms, 36 k-points): from 13 s (1 step) to 78 s (7 steps) on 16 vCPUs, summing to 4.7 min."]}}